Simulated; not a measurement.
{"formula": "La2AgAu4Ge3", "space_group": "P-4m2", "property": "plasma frequency and Fermi velocity", "method": {"name": "r²SCAN", "program": "The DFT code and BoltzTraP2 26.3.1", "known_error": "In our tests on 28 metals, its plasma frequencies missed the measured ones by 13% in the median and were mostly too high, most of all in the magnets Fe and FeSn, at 1.7 and 2.6 times the measured."}, "notes": ["BoltzTraP2 interpolated the bands from 252 irreducible k-points. The sums over the Fermi surface are at 300 K, without spin–orbit coupling. The plasma frequency is Drude's, unscreened. All electrons are taken to have one mean free path λ, which isn't calculated. Correlations that make electrons heavier are left out."], "values": {"plasma_frequency_eV": 4.06, "rms_fermi_velocity_1e5_m_per_s": 5.21, "resistivity_times_mean_free_path_1e-16_ohm_m2": 19.2, "lowest_plasma_frequency_eV": 3.59, "highest_plasma_frequency_eV": 4.27, "resistivity_times_mean_free_path_along_best_axis_1e-16_ohm_m2": 17.4, "resistivity_times_mean_free_path_along_worst_axis_1e-16_ohm_m2": 24.5}, "structure": {"cell": {"a": 4.483, "c": 10.614}, "sites": [["La", "2g", 0, 0.5, 0.2576], ["Ag", "1a", 0, 0, 0], ["Au", "1c", 0.5, 0.5, 0.5], ["Au", "1d", 0, 0, 0.5], ["Au", "2g", 0, 0.5, 0.8642], ["Ge", "1b", 0.5, 0.5, 0], ["Ge", "2g", 0, 0.5, 0.631]], "relaxed_in": "r²SCAN", "starting_structure": "a calculated one from the Alexandria database"}, "ground_state": {"method": "r²SCAN", "program": "dft", "energy_above_hull_meV_per_atom": 35, "magnetic_order": "none"}, "notes_on_the_results": {"notes": ["The plasma frequency is 4.27 eV in the ab plane and 3.59 along c, with a root mean square of 4.06. On their own k-mesh, these sums have 0.50 states per eV and atom at the Fermi level.", "The resistivity times λ is 17.4 × 10⁻¹⁶ Ω m² in the ab plane and 24.5 along c, with a harmonic mean of 19.2."]}, "run_times": {"this_property": ["r²SCAN single point with band energies (10 atoms, 216 k-points, bands at 50 k-points): 34 s on 4 vCPUs (Intel Xeon).", "r²SCAN single point with band energies, 4 runs (10 atoms, 216 k-points): from 29 s (bands at 252 k-points) to 56 s (bands at 320 k-points) on 16 vCPUs (Intel Xeon), summing to 2.9 min.", "BoltzTraP2, band interpolation and Boltzmann transport, 3 runs (10 atoms, 5 bands): from 5 s (50 irreducible k-points) to 5 s (252 irreducible k-points) on 4 vCPUs (Intel Xeon), summing to 15 s.", "Together these used 50 vCPU-minutes."]}}